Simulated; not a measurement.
{"formula": "Mg2Pd9Sn", "space_group": "I4mm", "property": "plasma frequency and Fermi velocity", "method": {"name": "r²SCAN", "program": "The DFT code and BoltzTraP2 26.3.1", "known_error": "In our tests on 28 metals, its plasma frequencies missed the measured ones by 13% in the median and were mostly too high, most of all in the magnets Fe and FeSn, at 1.7 and 2.6 times the measured."}, "notes": ["BoltzTraP2 interpolated the bands from 684 irreducible k-points. The sums over the Fermi surface are at 300 K, without spin–orbit coupling. The plasma frequency is Drude's, unscreened. All electrons are taken to have one mean free path λ, which isn't calculated. Correlations that make electrons heavier are left out."], "structure": {"cell": {"a": 4.009, "c": 23.134}, "sites": [["Mg", "2a", 0, 0, 0], ["Mg", "2a", 0, 0, 0.1633], ["Pd", "2a", 0, 0, 0.3302], ["Pd", "2a", 0, 0, 0.4987], ["Pd", "2a", 0, 0, 0.6648], ["Pd", "4b", 0, 0.5, 0.0818], ["Pd", "4b", 0, 0.5, 0.2471], ["Pd", "4b", 0, 0.5, 0.4156], ["Sn", "2a", 0, 0, 0.8325]], "relaxed_in": "r²SCAN", "starting_structure": "a calculated one, made by putting other elements into a structure from the Materials Project or the Crystallography Open Database and relaxing it with the learned potential PET-OMat"}, "values": {"plasma_frequency_eV": 3.31, "rms_fermi_velocity_1e5_m_per_s": 2.79, "resistivity_times_mean_free_path_1e-16_ohm_m2": 16.3, "lowest_plasma_frequency_eV": 2.95, "highest_plasma_frequency_eV": 3.47, "resistivity_times_mean_free_path_along_best_axis_1e-16_ohm_m2": 15.3, "resistivity_times_mean_free_path_along_worst_axis_1e-16_ohm_m2": 18.6}, "ground_state": {"method": "r²SCAN", "program": "dft", "energy_above_hull_meV_per_atom": 8, "magnetic_order": "none"}, "notes_on_the_results": {"notes": ["The plasma frequency is 3.47 eV in the ab plane and 2.95 along c, with a root mean square of 3.31. On their own k-mesh, these sums have 0.83 states per eV and atom at the Fermi level.", "The resistivity times λ is 15.3 × 10⁻¹⁶ Ω m² in the ab plane and 18.6 along c, with a harmonic mean of 16.3."]}, "run_times": {"this_property": ["r²SCAN single point with band energies (12 atoms, 256 k-points, bands at 51 k-points): 30 s on 4 vCPUs (AMD EPYC).", "r²SCAN single point with band energies, 6 runs (12 atoms, 256 k-points): from 14 s (bands at 106 k-points) to 54 s (bands at 684 k-points) on 16 vCPUs (AMD EPYC), summing to 3.3 min.", "BoltzTraP2, band interpolation and Boltzmann transport, 4 runs (12 atoms, 9 bands): from 5 s (51 irreducible k-points) to 12 s (684 irreducible k-points) on 4 vCPUs (AMD EPYC), summing to 31 s.", "Together these used 57 vCPU-minutes."]}}